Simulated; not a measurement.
{"formula": "NaNp5S8", "space_group": "I-4", "property": "electric field gradients and quadrupole couplings", "method": {"name": "r²SCAN", "program": "dft", "known_error": "In our tests on 74 crystals, none a known magnet or with a U, 83 quadrupole couplings lay typically 10% from the measured ones, but small ones can be far off, and in four salts with nearly degenerate d orbitals Fe's Mössbauer splittings were mostly 1.6 to 3 times too large."}, "notes": ["The gradients are for atoms at rest. Vzz is the tensor's principal value of largest size. A coupling is the size of eQVzz/h, for the isotope's tabulated quadrupole moment Q (Stone, IAEA, INDC(NDS)-0833, 2021). A site's number counts its element's sites in the structure's order.", "Spin–orbit coupling is left out, which can move the gradients at and beside Np. In our tests it moved some heavy elements' by next to nothing, and Bi's in Bi₂Se₃ by over half.", "The remaining notes are on the crystal's structure and ground state.", "A partly filled 5f shell has several states in r²SCAN, and a calculation can end in one that is up to 0.1 eV per atom above the lowest, with another gap and another ranking of the magnetic orders.", "The ground state's moments on neptunium are the spins alone, without the orbital moments that spin–orbit coupling brings. The real moments on neptunium, and their order, may be quite different, or they may vanish.", "r²SCAN puts the filled 5f levels of neptunium too high and the empty ones too low, so the real gap may be much wider than r²SCAN's.", "With spin–orbit coupling a gap in r²SCAN is usually too narrow, so it needn't be nearer the real one than the gap without.", "r²SCAN can choose the wrong magnetic order, or give one to a crystal that really has none."], "caution": "The crystal's structure or ground state is in some doubt; see the notes after the results.", "structure": {"cell": {"a": 8.524, "c": 8.527}, "sites": [["Na", "2a", 0, 0, 0], ["Np", "2c", 0, 0.5, 0.25], ["Np", "8g", 0.1324, 0.252, 0.6281], ["S", "8g", 0.0748, 0.3284, 0.9494], ["S", "8g", 0.0759, 0.1802, 0.3095]], "relaxed_in": "r²SCAN", "starting_structure": "a calculated one from the Alexandria database"}, "values": {"sites": {"Na": {"Vzz_1e21_V_per_m2": 0.52, "asymmetry": 0.12, "Vzz_axis": "along c", "isotope": "23Na", "quadrupole_coupling_size_MHz": 1.3, "highest_NQR_line_MHz": 0.651}, "Np1": {"Vzz_1e21_V_per_m2": null}, "Np2": {"Vzz_1e21_V_per_m2": null}, "S1": {"Vzz_1e21_V_per_m2": 1.86, "asymmetry": 0.73, "isotope": "33S", "quadrupole_coupling_size_MHz": 3.12, "highest_NQR_line_MHz": 1.69}, "S2": {"Vzz_1e21_V_per_m2": -2.13, "asymmetry": 0.21, "isotope": "33S", "quadrupole_coupling_size_MHz": 3.57, "highest_NQR_line_MHz": 1.8}}}, "ground_state": {"method": "r²SCAN", "program": "dft", "energy_above_hull_meV_per_atom": 11, "magnetic_order": "antiferromagnetic"}, "notes_on_the_results": {"notes": ["In 10²¹ V/m², Vzz comes out as +12.1 (asymmetry 0.29) at Np1 and +17.5 (asymmetry 0.63) at Np2. That isn't given as a value, since the f shell may be partly filled, and this calculation can't be relied on for which of its orbitals are filled.", "The gradients are those of the magnetic state, whose order, uneven filling of the orbitals or slight distortion can give a site a gradient or an asymmetry that the structure's symmetry forbids. Where it makes a site's atoms differ, the largest is given. Vzz runs from +1.74 to +1.86 at S1 and from −2.13 to −1.87 at S2. An NQR line leaves out the hyperfine field of that order, which would split it.", "The remaining notes are on the crystal's structure and ground state.", "In its magnetic order, a distortion shifts atoms by up to 0.03 Å, which is averaged out in the structure that is given.", "The ground state's band edges weren't searched for again with spin–orbit coupling, so its gap with that may be too wide."]}, "run_times": {"this_property": ["r²SCAN single point with electric field gradients (28 atoms, 60 k-points, spin-polarised): 6.3 min on 16 vCPUs (AMD EPYC)."]}}